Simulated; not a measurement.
{"formula": "CaO3", "space_group": "Aea2", "property": "effective masses", "method": {"name": "r²SCAN without spin–orbit coupling or phonons, as the bare bands' conductivity masses, averaged over each edge's carriers at 300 K", "program": "The DFT code and BoltzTraP2 26.3.1", "known_error": "In our tests against HSE06 with spin–orbit coupling, r²SCAN's mean masses were 8% off for the electrons of 12 semiconductors and 13% off for the holes of nine, which were mostly too light."}, "notes": ["A carrier's mass is the harmonic mean over directions.", "The distance to the next band is the least at one k-point, among the states within 0.1 eV of the edge.", "Coordinates of k are in the reciprocal axes of the conventional cell.", "The remaining notes are on the crystal's structure and ground state.", "The gap in r²SCAN is typically 20 to 30% too narrow, by our tests."], "structure": {"cell": {"a": 5.656, "b": 6.08, "c": 5.607}, "sites": [["Ca", "4a", 0, 0, 0], ["O", "4a", 0, 0, 0.468], ["O", "8b", 0.1319, 0.1465, 0.6217]], "relaxed_in": "r²SCAN", "starting_structure": "a calculated one from the Open Quantum Materials Database"}, "values": {"electron_mass_mₑ": 1.5, "electron_masses_by_direction_mₑ": {"along b": 0.94, "along a": 2.0, "along c": 2.4}, "electron_density_of_states_mass_mₑ": 1.6, "effective_density_of_conduction_states_at_300_K_per_cm3": 5.1e+19, "conduction_bottom_at": "zone-boundary point k = (0, 1, 0)", "distance_to_the_next_conduction_band_eV": 0.13, "hole_mass_mₑ": 2.1, "hole_masses_by_direction_mₑ": {"along b": 2.0, "along c": 2.1, "along a": 2.3}, "hole_density_of_states_mass_mₑ": 2.1, "effective_density_of_valence_states_at_300_K_per_cm3": 7.4e+19, "valence_top_at": "zone-boundary point k = (0, 1, 0)", "distance_to_the_next_valence_band_eV": 0.48}, "ground_state": {"method": "r²SCAN", "program": "dft", "energy_above_hull_meV_per_atom": 89, "magnetic_order": "none"}, "run_times": {"this_property": ["r²SCAN single point with band energies, 3 runs (8 atoms, 96 k-points): from 10 s (bands at 103 k-points) to 11 s (bands at 181 k-points) on 4 vCPUs (AMD EPYC), summing to 32 s.", "r²SCAN single point with band energies, 2 runs (8 atoms, 96 k-points, bands at 320 k-points): 5 to 6 s each on 16 vCPUs (AMD EPYC).", "BoltzTraP2, band interpolation and Boltzmann transport (8 atoms, 4 bands, 436 irreducible k-points): 7 s on 4 vCPUs (AMD EPYC).", "Together these used 5.5 vCPU-minutes."]}}